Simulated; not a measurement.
{"material": "amorphous Sb₁₈Te₈₂", "family": "selector and phase-change alloys", "design": {"base": "Te", "second": "Sb", "second_percent": 18, "third": null, "third_percent": 0, "fourth": null, "fourth_percent": 0}, "nominal_atomic_percent": {"Sb": 18.0, "Te": 82.0}, "method": "One cell of this glass, which learned potentials quenched from the melt and DFT then relaxed. One cell's values scatter about the glass's. The melts were cooled under a load, which was chosen to bring six trial glasses near their measured densities. So fast a quench leaves more disorder than a real glass has, and the composition may really crystallise or unmix. VASP then calculated the cells in r²SCAN+rVV10 at one k-point, without spin. A cell counts as relaxed if no force is over 0.15 eV/Å. A learned potential proposes how the ions follow a strain or a field, and directions in which it slides are pinned. That can leave one cell's modulus a fifth too high. The moduli are Voigt's averages, an upper bound. Neighbours are counted within 0.4 Å of the sum of their covalent radii but not across four-membered rings, and their means are over the atoms. The mean bond length averages each kind of bond's median. The formation energy is from the elements' crystals and molecules, whose runs had their own cutoff and k-meshes, with no correction. The electrons' responses are plain r²SCAN's. The spectrum is of independent electrons on a finer mesh, with the empty bands raised by HSE06's shift. Tauc's line is fitted where α is 100,000 to 400,000 per cm. The index is at 1550 nm, from that spectrum alone. The index leaves out the defects' absorption, below the Tauc gap or under 0.25 eV in r²SCAN. A nearly gapless cell's index can be a fifth from the others'.", "check_against_measurements": {"summary": "Against measurements on chalcogenide films and glasses, this method's mean error, and its root-mean-square error in a change, were: density 3% low and 4% (32 cases, and 1 with no value); Young's modulus 14% low and 20% (32 cases); index 7% high and 11% (18 cases); dielectric constant κ 4% high and 24% (8 cases, and 2 with no value); Tauc gap 22% low and 29% (27 cases). Over amorphous materials of all sorts, they were 1% high and 2% for 50 bond lengths, and 1% high and 13% for 53 coordination numbers. Between like materials the Tauc gap did no better than predicting no change. There were too few cases to judge dielectric constant κ. No formation energy or thermal conductivity was compared.", "properties": {"density": {"bar": "met", "least_change_taken_as_resolved": "10%"}, "Young's modulus": {"bar": "missed, with an error in a change of 20%, against a bar of 13% and 44% for predicting no change", "least_change_taken_as_resolved": "22%"}, "refractive index": {"bar": "missed, with an error in a change of 11%, against a bar of 3.5% and 22% for predicting no change", "least_change_taken_as_resolved": "13%"}, "mean bond length": {"bar": "missed, with an error in a change of 2.7% among films, against a bar of 2% and 22% for predicting no change", "least_change_taken_as_resolved": "4%"}, "mean coordination number": {"bar": "missed, with an error in a change of 13% (15% among films), against a bar of 10% and 69% for predicting no change", "least_change_taken_as_resolved": "17%"}}, "failed": {"Tauc gap, between like materials": "an error in a change of 29%, against a bar of 9% and 24% for predicting no change"}}, "atoms_in_the_cell": {"Sb": 18, "Te": 82}, "density_g_per_cm3": 5.812, "youngs_modulus_gpa": 18.685, "mean_coordination": 2.54, "mean_bond_length_angstrom": 2.896, "formation_energy_ev_per_atom": 0.07, "bulk_modulus_gpa": 16.193, "shear_modulus_gpa": 7.144, "failures": [], "structure_from_the_learned_potential": {"cubic_cell_side_angstrom": 15.119, "positions_angstrom": {"Sb": [[13.766, 13.46, 4.922], [3.801, 1.179, 1.525], [10.003, 2.014, 3.036], [11.627, 3.284, 9.124], [9.763, 5.936, 2.726], [5.756, 2.21, 4.616], [7.612, 12.067, 8.371], [5.904, 5.766, 0.973], [7.274, 3.35, 9.222], [8.136, 8.793, 6.394], [9.52, 5.045, 6.185], [10.195, 12.595, 3.751], [14.326, 6.072, 12.42], [9.677, 6.932, 13.965], [12.078, 11.367, 8.299], [2.121, 0.594, 8.052], [9.752, 6.799, 9.925], [5.476, 14.236, 11.16]], "Te": [[10.521, 13.825, 8.185], [9.646, 0.833, 11.193], [1.56, 3.687, 5.24], [13.024, 3.772, 13.695], [5.36, 10.182, 8.435], [4.788, 2.736, 7.799], [13.938, 2.027, 6.659], [11.61, 4.086, 4.333], [2.647, 7.191, 11.005], [5.108, 10.327, 11.277], [13.573, 11.375, 12.132], [6.118, 14.599, 8.276], [1.95, 5.133, 12.849], [14.257, 6.8, 3.524], [1.912, 13.151, 1.618], [2.559, 9.19, 2.101], [10.291, 13.219, 11.148], [3.275, 4.914, 8.915], [7.703, 7.975, 11.908], [6.026, 11.19, 2.207], [9.987, 4.195, 11.294], [0.715, 11.782, 7.49], [10.271, 13.366, 14.825], [11.812, 5.804, 7.903], [0.672, 0.851, 0.876], [10.51, 9.649, 13.685], [9.01, 2.295, 7.267], [9.931, 10.427, 1.266], [6.529, 11.699, 14.614], [7.076, 14.707, 4.676], [3.208, 1.318, 10.611], [11.327, 0.745, 14.274], [14.461, 14.993, 8.423], [15.097, 13.448, 11.213], [13.923, 1.915, 11.717], [11.966, 7.883, 11.455], [4.524, 10.197, 5.267], [6.011, 5.779, 11.683], [7.305, 6.008, 8.175], [12.816, 13.099, 2.203], [9.769, 9.776, 8.862], [4.536, 6.539, 6.955], [6.067, 7.877, 4.41], [12.342, 10.802, 5.572], [4.671, 7.948, 14.809], [4.93, 13.506, 3.246], [2.71, 12.114, 11.064], [1.955, 7.254, 0.077], [0.144, 11.951, 14.738], [12.426, 1.164, 1.758], [10.934, 14.782, 5.37], [0.058, 6.01, 6.002], [3.197, 0.987, 4.486], [14.393, 3.935, 9.903], [2.29, 10.74, 13.532], [9.618, 3.733, 0.755], [12.601, 10.2, 2.076], [0.195, 9.499, 3.64], [0.459, 9.074, 11.453], [7.98, 7.745, 1.041], [4.114, 2.169, 13.788], [7.799, 11.494, 5.438], [14.593, 1.103, 4.099], [10.414, 7.888, 5.081], [1.325, 12.396, 4.268], [4.946, 13.917, 14.26], [7.29, 0.737, 12.648], [1.982, 0.504, 13.153], [3.126, 3.982, 1.396], [1.599, 9.234, 8.141], [7.563, 12.041, 11.441], [0.36, 3.677, 0.389], [12.069, 6.022, 0.586], [3.394, 13.163, 7.871], [6.428, 2.257, 1.845], [3.642, 5.007, 4.003], [13.906, 8.233, 9.265], [2.458, 8.176, 5.648], [14.021, 7.797, 14.778], [7.407, 5.106, 4.12], [6.983, 4.379, 13.839], [8.697, 14.295, 1.909]]}}, "structure_relaxed_by_dft": {"cubic_cell_side_angstrom": 15.348, "positions_angstrom": {"Sb": [[13.946, 13.761, 4.768], [3.794, 1.302, 1.556], [10.231, 1.857, 3.305], [11.931, 3.294, 9.371], [9.919, 6.013, 2.884], [6.043, 2.094, 4.561], [7.646, 12.3, 8.437], [6.026, 5.765, 0.962], [7.402, 3.59, 9.364], [8.439, 9.052, 6.461], [9.729, 5.237, 6.384], [10.369, 12.887, 3.703], [14.426, 6.296, 12.7], [9.714, 7.195, 14.226], [12.17, 11.298, 8.631], [1.977, 0.443, 8.19], [10.041, 6.842, 10.173], [5.438, 14.45, 11.125]], "Te": [[10.633, 13.804, 8.444], [9.663, 0.952, 11.284], [1.707, 3.716, 5.451], [13.21, 3.859, 14.008], [5.415, 10.33, 8.31], [5.058, 2.956, 7.831], [14.149, 2.01, 6.807], [11.735, 4.053, 4.474], [2.596, 7.256, 11.193], [5.229, 10.346, 11.302], [13.803, 11.756, 12.422], [6.191, 14.806, 8.285], [1.788, 5.248, 13.102], [14.624, 6.851, 3.704], [1.986, 13.416, 1.66], [2.749, 9.152, 2.247], [10.326, 13.559, 11.285], [3.504, 5.013, 8.995], [7.805, 8.056, 11.99], [5.84, 11.342, 1.997], [10.232, 4.238, 11.523], [0.704, 11.761, 7.525], [10.191, 13.771, 14.848], [12.081, 5.813, 8.116], [0.683, 0.948, 0.796], [10.518, 9.998, 14.189], [9.171, 2.619, 7.3], [10.306, 10.304, 1.603], [6.544, 12.049, 14.721], [7.155, 14.749, 4.64], [3.138, 1.196, 10.676], [11.277, 0.945, 14.536], [14.604, 15.145, 8.618], [0.143, 13.645, 11.3], [14.061, 1.9, 12.068], [12.113, 8.364, 11.662], [4.658, 10.381, 5.319], [6.15, 5.798, 11.839], [7.608, 6.276, 8.392], [12.983, 13.357, 2.077], [9.794, 9.803, 9.019], [4.755, 6.499, 6.85], [6.314, 7.939, 4.426], [12.48, 10.769, 5.831], [4.674, 7.855, 14.958], [4.886, 13.667, 3.099], [2.82, 12.148, 11.165], [1.969, 7.345, 0.154], [0.189, 12.02, 14.765], [12.512, 1.23, 1.713], [11.089, 15.098, 5.364], [0.208, 6.054, 6.165], [3.428, 1.051, 4.517], [14.651, 3.8, 10.156], [2.38, 10.779, 13.691], [9.624, 3.927, 1.01], [13.035, 10.458, 2.202], [0.394, 9.543, 3.752], [0.484, 9.127, 11.645], [8.054, 7.814, 1.166], [4.215, 2.166, 13.972], [8.058, 11.712, 5.473], [14.922, 1.032, 4.301], [10.941, 8.396, 5.296], [1.277, 12.617, 4.21], [4.832, 14.139, 14.297], [7.212, 0.893, 12.56], [1.989, 0.597, 13.418], [3.099, 4.114, 1.447], [1.651, 9.274, 8.223], [7.486, 12.125, 11.505], [0.331, 3.788, 0.432], [12.079, 6.043, 0.607], [3.181, 13.206, 7.976], [6.476, 2.286, 1.759], [3.667, 5.085, 4.075], [13.961, 8.475, 9.519], [2.696, 8.301, 5.735], [14.163, 7.836, 15.103], [7.493, 5.242, 4.288], [7.324, 4.555, 14.036], [8.72, 14.467, 1.946]]}}, "run_times": ["melt and quench on a learned NEP in LAMMPS, and an anneal on PET-MAD-S 1.6, 6 runs (100 atoms): 757 to 1,033 s each on 4 vCPUs (AMD EPYC).", "r²SCAN+rVV10 relaxation in VASP, 6 runs (100 atoms): 1,040 to 1,872 s each on 16 vCPUs (AMD EPYC, Intel Xeon).", "a step, with no result, 4 runs: 103 to 198 s each on 16 vCPUs (AMD EPYC, Intel Xeon).", "r²SCAN+rVV10 elastic constants in VASP, 6 runs (100 atoms): 1,240 to 2,213 s each on 16 vCPUs (AMD EPYC, Intel Xeon).", "HSE06 levels in VASP, 4 runs (100 atoms): 222 to 377 s each on 16 vCPUs (AMD EPYC, Intel Xeon).", "r²SCAN optical spectrum in VASP, 4 runs (100 atoms): 691 to 1,057 s each on 16 vCPUs (AMD EPYC)."]}